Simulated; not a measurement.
{"formula": "Li2PtH4", "space_group": "I4/mmm", "property": "band gap", "method": {"name": "HSE06, without phonons or spin–orbit coupling, but for the values that name the coupling", "program": "dft", "known_error": "In our tests on nine compounds of Pd, Pt or Ir without moments, none an oxide, fluoride or chloride, HSE06 missed the measured gap by 0.3 eV on average, either way."}, "notes": ["HSE06's band edges were sought on its k-mesh, at points where the ground state's bands lie at or near their edges, and where its own levels pointed to a narrower gap. So a place that symmetry doesn't fix is usually taken from those bands, and is only rough.", "The change that spin–orbit coupling makes to the gap is from HSE06 made self-consistent with it.", "Coordinates of k are in the reciprocal axes of the conventional cell."], "values": {"band_gap_eV": 2.97, "gap_type": "indirect", "valence_top_at": "near k = (0.18, 0.18, 0)", "conduction_bottom_at": "zone-boundary point k = (0.5, 0.5, 0.5)", "least_direct_gap_eV": 3.3, "least_direct_gap_at": "zone-boundary point k = (0, 0, 1)", "band_gap_with_spin_orbit_eV": 2.82, "least_direct_gap_with_spin_orbit_eV": 3.06}, "structure": {"cell": {"a": 4.784, "c": 5.772}, "sites": [["Li", "4d", 0, 0.5, 0.25], ["Pt", "2a", 0, 0, 0], ["H", "8h", 0.2422, 0.2422, 0]], "relaxed_in": "r²SCAN", "starting_structure": "a guess, made by putting other elements into another crystal's structure, and relaxing or resizing it with learned potentials"}, "ground_state": {"method": "r²SCAN", "program": "dft", "energy_above_hull_meV_per_atom": 10, "band_gap_eV": 2.29, "band_gap_with_spin_orbit_eV": 2.11, "magnetic_order": "none"}, "notes_on_the_results": {"notes": ["The remaining notes are on the crystal's structure and ground state.", "The crystal lies 10 meV per atom above another structure of this formula, one from our own calculations in space group P4/mmm."]}, "run_times": {"this_property": ["HSE06 single point with band energies, 2 runs (7 atoms): 4 s (5×5×5 k-mesh, bands at 5 k-points) and 5 s (75 k-points, bands at 4 k-points) on 16 vCPUs (AMD EPYC).", "HSE06+SOC single point with band energies (7 atoms, 75 k-points, bands at 4 k-points): 13 s on 16 vCPUs (AMD EPYC).", "Together these used 5.9 vCPU-minutes."]}}